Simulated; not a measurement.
{"formula": "MgZn4O5", "space_group": "P3m1", "property": "surface energy and band edges", "of": {"face": "(1 0 -1 1)", "terminations": ["Zn, with O at 0.35 Å, Mg at 0.56 Å and O at 0.90 Å beneath it as cut", "Zn, with O at 0.21 Å, Zn at 0.56 Å and O at 0.77 Å beneath it as cut"]}, "method": {"name": "r²SCAN on a slab", "program": "dft"}, "notes": ["The cut isn't flat, but goes round some atoms.", "The cut breaks 10.6 Zn–O (1.97 to 1.98 Å) and 2.4 Mg–O (1.96 Å) bonds per nm², for the two new faces together.", "The slab's two sides differ, so its energy and stress are their means, and any pair of numbers is in the order of the terminations.", "The slab is bare and stoichiometric. A learned potential (PET-OMat) chose its cut.", "The remaining notes are on the crystal's structure and ground state.", "The gap of an oxide of Zn, Cd, In or tetravalent Sn in r²SCAN is often half the real one."], "caution": "Some of these results are doubtful; see the notes after them.", "values": {"mean_surface_energy_J_per_m2": null, "ionisation_energy_eV": null, "electron_affinity_eV": null}, "structure": {"cell": {"a": 3.245, "c": 25.895}, "sites": [["Mg", "1a", 0, 0, 0], ["Mg", "1a", 0, 0, 0.1993], ["Zn", "1a", 0, 0, 0.3981], ["Zn", "1a", 0, 0, 0.5985], ["Zn", "1a", 0, 0, 0.799], ["Zn", "1b", "1/3", "2/3", 0.0984], ["Zn", "1b", "1/3", "2/3", 0.2978], ["Zn", "1b", "1/3", "2/3", 0.4983], ["Zn", "1b", "1/3", "2/3", 0.6988], ["Zn", "1b", "1/3", "2/3", 0.8992], ["O", "1a", 0, 0, 0.1229], ["O", "1a", 0, 0, 0.3215], ["O", "1a", 0, 0, 0.522], ["O", "1a", 0, 0, 0.7224], ["O", "1a", 0, 0, 0.9235], ["O", "1b", "1/3", "2/3", 0.0221], ["O", "1b", "1/3", "2/3", 0.2214], ["O", "1b", "1/3", "2/3", 0.4218], ["O", "1b", "1/3", "2/3", 0.6222], ["O", "1b", "1/3", "2/3", 0.8227]], "relaxed_in": "r²SCAN", "starting_structure": "a calculated one from the Materials Project", "slab": {"atoms": 120, "thickness_A": 16.8, "surface_cell": {"a": 3.25, "b": 26.1, "gamma": 86.4}}}, "ground_state": {"method": "r²SCAN", "program": "dft", "energy_above_hull_meV_per_atom": 22, "magnetic_order": "none"}, "notes_on_the_results": {"notes": ["As cut, the slab has an electric field inside, from a polar cut or from charge that passes between its sides, and it wasn't relaxed. Another termination of this face needn't have one. Such a field tilts a slab's levels, and makes its energy depend on its thickness. So its figures are unreliable, and none is given as a value."], "on_the_method": {"known_error": "None applies, since it gives no value."}}, "run_times": {"this_property": ["The learned potential PET-OMat, first guess at the structure, which DFT may not use (20 atoms): 8 s on 4 vCPUs (AMD EPYC).", "The learned potential PET-OMat, screening and relaxations of candidate slabs, 8 runs: from 7 s (at most 128 atoms) to 4.1 min (at most 200 atoms, 5 faces) on 16 vCPUs, summing to 12 min.", "r²SCAN single point, 16 runs: from 20 s (80 atoms, 4 k-points, cell with vacuum) to 7.7 min (120 atoms, 51 k-points, cell with vacuum) on 16 vCPUs (AMD EPYC), summing to 44 min.", "r²SCAN single point, 3 runs (20 atoms): from 28 s (63 k-points) to 29 s (60 k-points) on 4 vCPUs (AMD EPYC), summing to 86 s.", "r²SCAN single point, 2 runs (220 atoms, 30 k-points, cell with vacuum): 11 min each on 32 vCPUs (AMD EPYC).", "r²SCAN single point, 3 runs: from 13 s (20 atoms, 63 k-points) to 2.8 min (80 atoms, 7 k-points, cell with vacuum) on 4 vCPUs, summing to 3.8 min.", "r²SCAN single point (140 atoms, 4 k-points, cell with vacuum): 53 s on 16 vCPUs (AMD EPYC).", "r²SCAN relaxation in a fixed cell (80 atoms, 5 k-points, cell with vacuum, 4 steps): 2.5 min on 4 vCPUs (Intel Xeon 6975P-C).", "r²SCAN relaxation in a fixed cell (140 atoms, 3 k-points, cell with vacuum, 4 steps): 1.7 min on 16 vCPUs (AMD EPYC).", "r²SCAN relaxation in a fixed cell, 2 runs (cell with vacuum): 81 s (120 atoms, 5 k-points, 5 steps) and 2.1 min (220 atoms, 3 k-points, 4 steps) on 16 vCPUs (AMD EPYC).", "r²SCAN single point with band energies, 2 runs (cell with vacuum): 2.7 min (120 atoms, 7 k-points, bands at 16 k-points) and 7.5 min (220 atoms, 4 k-points, bands at 14 k-points) on 16 vCPUs (AMD EPYC).", "r²SCAN single point with band energies, 2 runs (20 atoms, bands at 1 k-point): 9 s (49 k-points) and 21 s (144 k-points) on 4 vCPUs (AMD EPYC).", "HSE06 single point (20 atoms, 144 k-points): 56 s on 16 vCPUs (Intel Xeon 6975P-C).", "HSE06 single point, 2 runs (cell with vacuum): 2.8 min (80 atoms, 4 k-points) and 6.1 min (140 atoms, 3 k-points) on 16 vCPUs (AMD EPYC).", "Together these used 34 vCPU-hours.", "These runs were for 7 cuts of its faces together."]}}